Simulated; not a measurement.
{"formula": "Sr2NiZn2P3", "space_group": "P6_3/mmc", "property": "orbital make-up of the electronic states", "method": {"name": "r²SCAN, with Löwdin's projections of the states", "program": "our DFT code", "known_error": "In our tests on 61 crystals, our DFT code and VASP agreed within 0.05 eV on a centre and 1 point on a share nine times in ten, but another choice of orbitals often changes a share by 10 to 60% of itself, and typically moves a centre by 0.1 eV, or by 0.3 for an early metal's d and 0.7 for a metal's p."}, "notes": ["Our DFT code projects the states on free atoms' orbitals, made orthogonal by Löwdin's method, and our own script averages over energy, so counts and shares are approximate.", "A shell's centre is the mean energy of the middle 80% of its filled states, over all its element's atoms, and its marks are the means around their 10% and 90% points. Its count includes its share of the bonds, so a formally empty shell has one too.", "In our tests against measurement (in arXiv:1505.05245 and arXiv:2007.11150), r²SCAN put the d states of Zn and Cd 1.6 to 3.2 eV too high.", "Energies are from the Fermi level, and states are counted down to −12 eV, or −17 for Zn 3d and P 3p. A shell may have gaps between its marks, so its centre is a mean and needn't be a level. Weight in a distant band can pull a mark far out, and the centre too.", "Densities of states are of both spins, and are converged to about 5%, except beside narrow peaks and in dips. Those at the Fermi level are averaged over about 0.1 eV, so beside a steep edge they take in its tail.", "The rest of the states lies in shells that aren't named, such as most elements' outer s, or in no orbital, as between the atoms. Most metals' empty p shells aren't projected on, so their neighbours' counts and shares take in part of that weight.", "The empty d shell of Sr is projected on for the shares, and not for the counts.", "The d shell of Sr is wide enough to take in part of the neighbours' states, so its weight at the Fermi level can be too high."], "caution": "The crystal's structure or ground state is in some doubt; see the notes after the results.", "values": {"filled_shells": {"Ni 3d": {"electrons_per_atom": 9.0, "centre_eV": -1.39, "lower_mark_eV": -3.1, "upper_mark_eV": -0.5}, "Zn 3d": {"electrons_per_atom": 10.0, "centre_eV": -7.17, "lower_mark_eV": -7.4, "upper_mark_eV": -6.7}, "P 3p": {"electrons_per_atom": 4.7, "centre_eV": -2.72, "lower_mark_eV": -5.2, "upper_mark_eV": -0.8}}, "states_at_the_fermi_level_per_eV_per_atom": 0.27, "mean_states_per_eV_per_atom_in_ranges_from_the_fermi_level": {"−1.5 to 0 eV": 0.84, "−0.3 to 0 eV": 0.43, "0 to 0.3 eV": 0.18, "0 to 1.5 eV": 0.12}, "shares_at_the_fermi_level_percent": {"Ni 3d": 56, "P 3p": 27, "Sr 4d": 11, "the rest": 6}, "states_at_the_fermi_level_per_eV_per_atom_of_its_element": {"Sr 4d": 0.12, "Ni 3d": 1.23, "Zn 3d": 0.001, "P 3p": 0.19}}, "structure": {"cell": {"a": 4.012, "c": 23.153}, "sites": [["Sr", "4e", 0, 0, 0.155], ["Ni", "2c", "1/3", "2/3", 0.25], ["Zn", "4f", "1/3", "2/3", 0.5396], ["P", "2d", "1/3", "2/3", 0.75], ["P", "4f", "1/3", "2/3", 0.0693]], "relaxed_in": "r²SCAN", "starting_structure": "a calculated one, made by putting other elements into a structure from the Materials Project or the Crystallography Open Database and relaxing it with the learned potential PET-OMat"}, "ground_state": {"method": "r²SCAN", "program": "our DFT code", "energy_above_hull_meV_per_atom": 40, "magnetic_order": "ferromagnetic", "kind_of_order_is_decided_in_this_method": false}, "notes_on_the_results": {"notes": ["Within 1.5 eV of the Fermi level the density of states, per eV and atom and averaged over about 0.1 eV, is highest (1.61) at −1.15 eV. It stays above half of that from −1.78 to −0.93 eV, which reaches beyond those 1.5 eV. Within 1.5 eV of the Fermi level it is lowest (0.060) at +0.95 eV.", "The remaining notes are on the crystal's structure and ground state.", "The magnetic order is undecided, since the lowest states are too close to rank with confidence. DFT often gives a metal weak moments that the real one lacks, so this one's may not be real."]}, "run_times": {"this_property": ["Our DFT code, r²SCAN single point with density of states, 4 runs (16 atoms, 1,083-point k-mesh for the density of states, spin-polarised): from 59 s (300 k-points) to 84 s (675 k-points) on 16 vCPUs (AMD EPYC), summing to 4.8 min.", "Of these, the runs added for the analysis of the shells (methods run: r²SCAN) used 38 vCPU-minutes.", "Of these, the runs added for the analysis of the Fermi level (methods run: r²SCAN) used 38 vCPU-minutes.", "A calculation may also rest on runs that weren't added for it."]}}